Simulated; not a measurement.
{"formula": "Cu3VTe3S", "space_group": "R3m", "property": "point defect", "of": {"defect": "Cu vacancy"}, "method": {"name": "HSE06 supercell at one k-point, with the atoms held where r²SCAN left them after a search in PBEsol, and corrected for its size", "program": "VASP 6.6.1, with our DFT code for the band gap and the permittivities, our DFT code for the step to the valence-band top, and pydefect 0.10.1 for the correction", "known_error": "This sort of defect wasn't checked systematically, but donors' levels deeper than 0.1 eV were 0.3 eV from measured ones on average, and anion vacancies' 0.5 eV. Any check of this hybrid's levels against measurement, here or in the notes, used r²SCAN's step from the supercell's highest filled level to the valence-band top. None was repeated with the hybrid's own step, which is used here. That step is calculated in our DFT code, and is taken to be the same in VASP."}, "notes": ["Charges from +1 to −1 were calculated, in a supercell of 48 atoms whose images lie 9.9 Å apart. There, at one mean-value k-point, away from Γ, VASP relaxed six defect structures with PBEsol, and then, with r²SCAN, the best at each charge that the defect held. A relaxation stops, often at its first step in the second functional, once it is predicted to gain under 4 meV more in the first or 8 meV in the second, and that gain is counted. One that runs out of steps may have up to 50 meV left. The size correction (after Kumagai and Oba) uses a static permittivity of 9.6 to 10.3 by axis.", "A shallow level's depth isn't the hybrid's own, since the model takes its mass and permittivity from the study in r²SCAN.", "The remaining notes are on the crystal's structure and ground state.", "r²SCAN puts Cu's and Ag's filled d levels too high, so such a compound's gap is typically 0.6 to 1.1 eV too narrow, and can close."], "structure": {"cell": {"a": 8.055, "c": 10.308}, "sites": [["Cu", "9b", 0.1599, 0.8401, 0], ["V", "3a", 0, 0, 0.1677], ["Te", "9b", 0.1727, 0.8273, 0.2496], ["S", "3a", 0, 0, 0.9538]], "relaxed_in": "r²SCAN", "starting_structure": "a calculated one, made by putting other elements into a structure from the Materials Project or the Crystallography Open Database and relaxing it with the learned potential PET-OMat"}, "values": {"host_band_gap_eV": 1.05, "stable_charges": [0, -1], "transition_levels": [{"charges": "0/-1", "above_valence_band_eV": 0.06, "below_conduction_band_eV": 0.99, "kind": "shallow acceptor"}]}, "ground_state": {"method": "r²SCAN", "program": "our DFT code", "energy_above_hull_meV_per_atom": 3, "magnetic_order": "none"}, "notes_on_the_results": {"notes": ["VASP then ran HSE06 on three of the defect's structures and on the perfect cell, with the atoms held. Those are the states that were stable in r²SCAN or might become so, and the hybrid hasn't tested any other charge. The valence-band top is the perfect cell's highest level, moved by HSE06's own step from its k-point to the true top, and the gap of 1.0 eV is HSE06's by our DFT code. These values leave out spin–orbit coupling, which narrows the ground state's gap by 0.04 eV. The step from the perfect cell's highest filled level to the valence-band top is 0.36 eV, by two HSE06 runs in our DFT code on r²SCAN's structures: the perfect supercell at its one k-point, and the crystal's own cell on a k-mesh. Having only one k-point shifts that level, usually downwards through the exact exchange, and counting the step from it cancels that error.", "As the Fermi level rises through the gap, the defect's charge goes from 0 to −1. (0/−1) is shallow: no deeper state of its hole was found, and a hydrogen-like model with a calculated band mass of 0.41 free-electron masses binds it by roughly 0.055 eV. No positive state was found to be stable in the gap (though the crossing (+1/−1) lies only 0.11 eV inside the valence band).", "Counting from the valence-band top, the study from r²SCAN's energies, in the same gap, has (0/−1) shallow, about 0.055 eV from the valence-band top by a hydrogen-like model.", "At a charge of −1, its nearest S (at first 2.28 Å away) moves about 0.05 Å outwards, and its 3 nearest Te (at first 2.57 Å away) move about 0.1 Å inwards."]}, "run_times": {"this_property": ["Our DFT code, HSE06 single point with band energies (8 atoms, 108 k-points, bands at 5 k-points): 1.9 min on 16 vCPUs (Intel Xeon).", "Our DFT code, HSE06 single point (8 atoms, 108 k-points): 52 s on 16 vCPUs (Intel Xeon).", "Our DFT code, r²SCAN single point with band energies (8 atoms, 108 k-points, bands at 4 k-points): 13 s on 4 vCPUs (Intel Xeon).", "Our DFT code, r²SCAN DFPT Γ-point phonons, permittivity and Born charges with their ground state (8 atoms, 112 k-points, 250-point k-mesh for the density and further k-points of its own for the field's response): 66 s on 16 vCPUs (AMD EPYC).", "pydefect, finite-size charge corrections, 8 runs: 2 to 4 s each on 4 vCPUs, summing to 23 s.", "Our DFT code, HSE06 single point of the perfect supercell for the step to the valence-band top (48 atoms, 1 k-point): 29 s on 16 vCPUs (Intel Xeon).", "Our DFT code, HSE06 single point with band edges for the step to the valence-band top (8 atoms, 125 k-points): 27 s on 16 vCPUs (Intel Xeon).", "Its runs, timed or not, include those on the perfect crystal, and the semilocal search for the defect's structures."]}}